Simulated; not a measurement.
{"series": "Capture at the (+1/0) level of defects on a site of Ga in zinc-blende GaP", "what_changes": "the atom that is put in", "about": "These values are gathered from the members' own records, and the series may have further members that aren't given here. A pair of members is compared in the methods that have both. The methods disagree on it if two put it in opposite orders, each by more than any stated margin, and it's otherwise too close to tell if one is within that margin. Signs are counted likewise. A percentage is null where the mean size is within the margin. Agreement between methods doesn't show that they're right.", "quantities": [{"quantity": "the level above the valence band, in eV", "methods_and_checks": ["DFT, in supercells of 120 to 224 sites, with the screened hybrid HSE06, r²SCAN with 1/ε∞ of exact exchange (DD-r²SCAN), the middle-range hybrid HISS and plain r²SCAN. Each has its own band edges and its own curves, along the line between the two charges' minima. A small v is a vacancy. HSE06's levels passed their lab check, missing 55 measured ones, mostly in Si, Ge and GaN, by 0.13 eV on average (10% of the gap), while HISS's and r²SCAN's failed it. HSE06's differences within a host missed by 0.14 eV, nearly their own mean size, its only three in oxides were about 0.4 eV too shallow, and no gate oxide or silicon nitride was checked."], "members": [{"member": "P_Ga", "note": "Its own record has further notes.", "HISS": 1.48}, {"member": "Ti_Ga", "DD-r²SCAN": 0.67, "HISS": 0.41}, {"member": "Cr_Ga", "note": "Its own record has further notes.", "HSE06": 0.26, "DD-r²SCAN": 0.37, "HISS": 0.19, "r²SCAN": 0.31}, {"member": "As_Ga", "HSE06": 1.17, "HISS": 1.44, "r²SCAN": 0.86}, {"member": "Zr_Ga", "HSE06": 1.3, "DD-r²SCAN": 1.32, "HISS": 1.43, "r²SCAN": 1.07}, {"member": "Nb_Ga", "r²SCAN": 0.31}, {"member": "Mo_Ga", "HSE06": 0.93, "DD-r²SCAN": 1.02, "HISS": 1.09, "r²SCAN": 0.74}, {"member": "Tc_Ga", "DD-r²SCAN": 0.3, "r²SCAN": 0.07}, {"member": "Ru_Ga", "HSE06": 0.83, "DD-r²SCAN": 0.86, "HISS": 0.88, "r²SCAN": 0.67}, {"member": "Rh_Ga", "note": "Its own record has further notes.", "HSE06": 0.49, "DD-r²SCAN": 0.59, "HISS": 0.58, "r²SCAN": 0.41}, {"member": "Pd_Ga", "note": "Its own record has further notes.", "HSE06": 0.15, "DD-r²SCAN": 0.2}, {"member": "Ag_Ga", "note": "Its own record has further notes. It's outside the gap in r²SCAN.", "HSE06": 0.02, "DD-r²SCAN": 0.07, "HISS": 0.12, "r²SCAN": -0.09}, {"member": "Sb_Ga", "note": "Its own record has further notes.", "HSE06": 1.39, "DD-r²SCAN": 1.43}, {"member": "Hf_Ga", "HSE06": 1.55, "DD-r²SCAN": 1.55, "HISS": 1.74, "r²SCAN": 1.27}, {"member": "Ta_Ga", "DD-r²SCAN": 0.77, "HISS": 0.93, "r²SCAN": 0.55}, {"member": "W_Ga", "HSE06": 1.06, "HISS": 1.26, "r²SCAN": 0.82}, {"member": "Re_Ga", "HSE06": 0.39, "DD-r²SCAN": 0.42, "HISS": 0.53, "r²SCAN": 0.18}, {"member": "Os_Ga", "HSE06": 0.98, "DD-r²SCAN": 1.0, "HISS": 1.08, "r²SCAN": 0.78}, {"member": "Ir_Ga", "note": "Its own record has further notes.", "HSE06": 0.63, "DD-r²SCAN": 0.72, "r²SCAN": 0.51}, {"member": "Pt_Ga", "note": "Its own record has further notes.", "HSE06": 0.3, "HISS": 0.32, "r²SCAN": 0.2}, {"member": "Au_Ga", "note": "Its own record has further notes. It's outside the gap in r²SCAN.", "HSE06": 0.07, "HISS": 0.15, "r²SCAN": -0.03}]}, {"quantity": "the mean of the two charges' relaxation energies, in eV", "methods_and_checks": ["DFT, in supercells of 120 to 224 sites, with the screened hybrid HSE06, r²SCAN with 1/ε∞ of exact exchange (DD-r²SCAN), the middle-range hybrid HISS and plain r²SCAN. Each has its own band edges and its own curves, along the line between the two charges' minima. A small v is a vacancy. These missed their lab check: 20 in HSE06, mostly in GaN, were too large by 0.17 eV on average (53% of their mean), as an offset and not a factor, though changes within a host were good to 28%."], "members": [{"member": "P_Ga", "note": "Its own record has further notes. HSE06's, DD-r²SCAN's and r²SCAN's rest on an extended curve.", "HSE06": 0.89, "DD-r²SCAN": 0.86, "HISS": 0.93, "r²SCAN": 0.78}, {"member": "Ti_Ga", "HSE06": 0.16, "HISS": 0.19, "r²SCAN": 0.12}, {"member": "Cr_Ga", "note": "Its own record has further notes.", "HSE06": 0.2, "DD-r²SCAN": 0.2, "HISS": 0.19, "r²SCAN": 0.19}, {"member": "As_Ga", "HSE06": 0.18, "DD-r²SCAN": 0.18, "HISS": 0.19, "r²SCAN": 0.16}, {"member": "Zr_Ga", "HISS": 0.12, "r²SCAN": 0.09}, {"member": "Nb_Ga", "HSE06": 0.12, "DD-r²SCAN": 0.12}, {"member": "Mo_Ga", "HSE06": 0.09, "DD-r²SCAN": 0.09, "r²SCAN": 0.08}, {"member": "Tc_Ga", "HSE06": 0.09, "DD-r²SCAN": 0.09, "r²SCAN": 0.08}, {"member": "Ru_Ga", "HSE06": 0.21, "DD-r²SCAN": 0.2, "HISS": 0.23, "r²SCAN": 0.18}, {"member": "Rh_Ga", "note": "Its own record has further notes.", "HSE06": 0.27, "DD-r²SCAN": 0.26}, {"member": "Pd_Ga", "note": "Its own record has further notes.", "r²SCAN": 0.08}, {"member": "Ag_Ga", "note": "Its own record has further notes.", "r²SCAN": 0.12}, {"member": "Sb_Ga", "note": "Its own record has further notes.", "HSE06": 0.28, "HISS": 0.28, "r²SCAN": 0.23}, {"member": "Hf_Ga", "HSE06": 0.09, "DD-r²SCAN": 0.09, "r²SCAN": 0.08}, {"member": "Ta_Ga", "HISS": 0.12}, {"member": "W_Ga", "HSE06": 0.09, "DD-r²SCAN": 0.09, "HISS": 0.09, "r²SCAN": 0.08}, {"member": "Re_Ga", "HSE06": 0.09, "DD-r²SCAN": 0.09, "r²SCAN": 0.08}, {"member": "Os_Ga", "HSE06": 0.2, "DD-r²SCAN": 0.19, "HISS": 0.21}, {"member": "Ir_Ga", "note": "Its own record has further notes.", "HISS": 0.27, "r²SCAN": 0.22}, {"member": "Pt_Ga", "note": "Its own record has further notes.", "DD-r²SCAN": 0.12, "HISS": 0.16}, {"member": "Au_Ga", "note": "Its own record has further notes.", "HSE06": 0.16, "DD-r²SCAN": 0.16, "HISS": 0.18}]}, {"quantity": "the classical barrier to capturing an electron, in eV, where the level is in the gap and the curves give one under 2.5", "methods_and_checks": ["DFT, in supercells of 120 to 224 sites, with the screened hybrid HSE06, r²SCAN with 1/ε∞ of exact exchange (DD-r²SCAN), the middle-range hybrid HISS and plain r²SCAN. Each has its own band edges and its own curves, along the line between the two charges' minima. A small v is a vacancy. These missed their lab check: half of 16 in HSE06 were 0.12 to 2.3 eV where the measured activation energy is under 0.09, so a high one doesn't show that the real capture is slow."], "members": [{"member": "P_Ga", "note": "Its own record has further notes. HSE06's is not found, as the level stops moving."}, {"member": "Ti_Ga", "note": "HSE06's is over 2.5."}, {"member": "Cr_Ga", "note": "Its own record has further notes. HSE06's is over 2.5. r²SCAN's rests on an extended curve."}, {"member": "As_Ga", "note": "r²SCAN's rests on an extended curve."}, {"member": "Zr_Ga", "note": "HSE06's, DD-r²SCAN's, HISS's and r²SCAN's rest on an extended curve."}, {"member": "Nb_Ga", "note": "HSE06's is over 2.5."}, {"member": "Mo_Ga", "note": "HSE06's is over 2.5."}, {"member": "Tc_Ga", "note": "HSE06's is over 2.5."}, {"member": "Ru_Ga", "note": "HSE06's, DD-r²SCAN's, HISS's and r²SCAN's rest on an extended curve."}, {"member": "Rh_Ga", "note": "Its own record has further notes. HSE06's is not found, as the level stops moving."}, {"member": "Pd_Ga", "note": "Its own record has further notes. HSE06's is over 2.5."}, {"member": "Ag_Ga", "note": "Its own record has further notes. HSE06's is over 2.5."}, {"member": "Sb_Ga", "note": "Its own record has further notes. HSE06's is not found, as the level stops moving."}, {"member": "Hf_Ga", "note": "HSE06's, DD-r²SCAN's, HISS's and r²SCAN's rest on an extended curve."}, {"member": "Ta_Ga", "note": "HSE06's is over 2.5."}, {"member": "W_Ga", "note": "HSE06's is over 2.5."}, {"member": "Re_Ga", "note": "HSE06's is over 2.5."}, {"member": "Os_Ga", "note": "HSE06's, DD-r²SCAN's, HISS's and r²SCAN's rest on an extended curve."}, {"member": "Ir_Ga", "note": "Its own record has further notes. HSE06's is not found, as the level stops moving."}, {"member": "Pt_Ga", "note": "Its own record has further notes. HSE06's is over 2.5."}, {"member": "Au_Ga", "note": "Its own record has further notes. HSE06's is over 2.5."}]}, {"quantity": "the classical barrier to capturing a hole, in eV, where the level is in the gap and the curves give one under 2.5", "methods_and_checks": ["DFT, in supercells of 120 to 224 sites, with the screened hybrid HSE06, r²SCAN with 1/ε∞ of exact exchange (DD-r²SCAN), the middle-range hybrid HISS and plain r²SCAN. Each has its own band edges and its own curves, along the line between the two charges' minima. A small v is a vacancy. These missed their lab check: half of 16 in HSE06 were 0.12 to 2.3 eV where the measured activation energy is under 0.09, so a high one doesn't show that the real capture is slow."], "members": [{"member": "P_Ga", "note": "Its own record has further notes. HSE06's, DD-r²SCAN's and HISS's rest on an extended curve.", "HSE06": 0.02, "DD-r²SCAN": 0.01, "HISS": 0.0, "r²SCAN": 0.06}, {"member": "Ti_Ga", "HISS": 0.06}, {"member": "Cr_Ga", "note": "Its own record has further notes. HSE06's rests on an extended curve.", "HSE06": 0.0, "DD-r²SCAN": 0.05, "HISS": 0.0, "r²SCAN": 0.03}, {"member": "As_Ga"}, {"member": "Zr_Ga", "note": "HSE06's is over 2.5."}, {"member": "Nb_Ga", "note": "HSE06's and HISS's rest on an extended curve."}, {"member": "Mo_Ga"}, {"member": "Tc_Ga", "HSE06": 0.06, "r²SCAN": 0.0}, {"member": "Ru_Ga"}, {"member": "Rh_Ga", "note": "Its own record has further notes. HSE06's, DD-r²SCAN's and r²SCAN's rest on an extended curve.", "HSE06": 0.06, "HISS": 0.09, "r²SCAN": 0.04}, {"member": "Pd_Ga", "note": "Its own record has further notes. HSE06's, DD-r²SCAN's, HISS's and r²SCAN's rest on an extended curve.", "HSE06": 0.01, "DD-r²SCAN": 0.04, "HISS": 0.0, "r²SCAN": 0.0}, {"member": "Ag_Ga", "note": "Its own record has further notes.", "HSE06": 0.03, "DD-r²SCAN": 0.01, "HISS": 0.0}, {"member": "Sb_Ga", "note": "Its own record has further notes."}, {"member": "Hf_Ga", "note": "HSE06's is over 2.5."}, {"member": "Ta_Ga", "note": "HSE06's, DD-r²SCAN's, HISS's and r²SCAN's rest on an extended curve."}, {"member": "W_Ga", "note": "HSE06's is over 2.5.", "r²SCAN": 1.83}, {"member": "Re_Ga", "note": "HSE06's, DD-r²SCAN's, HISS's and r²SCAN's rest on an extended curve.", "r²SCAN": 0.03}, {"member": "Os_Ga"}, {"member": "Ir_Ga", "note": "Its own record has further notes. DD-r²SCAN's, HISS's and r²SCAN's rest on an extended curve."}, {"member": "Pt_Ga", "note": "Its own record has further notes. HSE06's, DD-r²SCAN's, HISS's and r²SCAN's rest on an extended curve.", "HSE06": 0.07, "HISS": 0.06, "r²SCAN": 0.04}, {"member": "Au_Ga", "note": "Its own record has further notes.", "HSE06": 0.01, "DD-r²SCAN": 0.0, "HISS": 0.0}]}]}